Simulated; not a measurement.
{"material": "Hg₀.₀₆₂₅Zn₀.₉₃₇₅S₀.₈₁₂₅Te₀.₁₈₇₅/GaAs₀.₅₆₂₅P₀.₄₃₇₅ on Ge(110)", "family": "junctions between semiconductors of different families", "design": {"substrate": "Ge", "face": "110", "first": "Hg0.0625Zn0.9375S0.8125Te0.1875", "second": "GaAs0.5625P0.4375"}, "junction": "Hg₀.₀₆₂₅Zn₀.₉₃₇₅S₀.₈₁₂₅Te₀.₁₈₇₅/GaAs₀.₅₆₂₅P₀.₄₃₇₅ on Ge(110)", "substrate": "Ge", "face": "110", "method": "VASP. Each layer is strained to the substrate's lattice and relaxed in r²SCAN+rVV10. Its band edges are HSE06's, plus the shift that spin–orbit coupling gives the valence edge in r²SCAN. A superlattice of the two, relaxed in r²SCAN, lines them up. An alloy's conduction edge is the centre of its lowest unfolded valley. Its valence edge comes from the centre of its cell's three top levels, split again by the standard three-band formula, with its parents' calculated splitting under this strain and the cell's own strength of spin–orbit coupling.", "check_against_measurements": {"summary": "Against 14 measured junctions between families, the barrier for holes missed by 0.38 eV on average and by up to 0.75. Ten have germanium or its tin alloy as one side, six of them from one laboratory, and all ten steps came out too large in size. Only two join a III–V to a II–VI, and both came out about 0.2 eV too small. The other two, with silicon and copper chloride, came out 0.6 eV too small, and silicon-rich layers were left out of these rules after that was seen. Ten were measured on (001), where the offset depends on the interface's make-up, and all were calculated on (110). Barriers for electrons missed by 0.34 on average, their changes were no better than predicting none, and the gaps weren't scored.", "properties": {"barrier for holes": {"bar": "missed, with values 0.38 eV off on average against a bar of 0.34, though its error in a change is 0.17 where predicting no change has 0.49", "least_change_taken_as_resolved": "0.65 eV"}}, "failed": {"barrier for electrons": "an error in a change of 0.34 eV, against a bar of 0.17 and 0.33 for predicting no change"}}, "limits": "The atoms are at rest and the interfaces abrupt. Each layer is taken as coherent and uniform, whether or not it could be grown so. This method's gaps are mostly too small, by up to about 0.3 eV in cubic III–V compounds, 0.5 in cubic II–VI ones and 0.9 in ZnO, so it can close a narrow gap that is really open. Real interfaces between families mix and dope each other, which is left out. Against the centre of the top levels in cells of 256 atoms, in r²SCAN without spin–orbit coupling, an alloy's valence edge was mostly within 0.04 eV, but up to 0.12 too low in alloys of very unlike anions, whose highest, partly localised level lay up to 0.18 above it. The small cell also mixes the valleys, so the conduction edge can lie 0.3 eV above the cell's lowest level, and is then uncertain by about 0.1.", "definition": "A barrier is the step in energy that a carrier meets in passing from the first layer into the second, as the mean of the superlattice's two interfaces. For electrons it is the second layer's conduction edge less the first's, and for holes the first layer's valence edge less the second's.", "barriers_eV": {"HSE06": {"electrons": 0.208, "holes": -0.732}, "HSE06 with spin–orbit coupling": {"electrons": 0.208, "holes": -0.697}}, "alignment_as_calculated": "of type II, with electrons in the first layer and holes in the second, whose edges lie 1.39 eV apart, though its smaller barrier is near enough to zero for the method's error to change the type", "first_layer": {"material": "Hg0.0625Zn0.9375S0.8125Te0.1875", "cell": "one special quasirandom structure of 32 atoms", "unstrained_a_by_Vegards_law_A": 5.538, "mean_strain_in_plane_percent": 2.02, "strain_along_growth_axis_percent": -1.27, "mean_tensile_stress_in_plane_GPa": 2.8, "mean_bond_lengths_A": {"Hg–S": 2.551, "Hg–Te": 2.719, "Zn–S": 2.375, "Zn–Te": 2.589}, "band_gap_eV": {"HSE06": 2.159, "HSE06 with spin–orbit coupling": 2.085}, "HSE06_valleys_above_conduction_edge_eV": {"Γ": [0.0], "L": [1.18, 1.17, 1.35, 1.36], "X": [1.44, 1.43, 1.38], "Δ": [1.56, 1.54, 1.5]}, "splitting_of_top_two_valence_bands_from_its_parents_under_this_strain_eV": 0.146, "small_cells_own_highest_level_above_the_valence_edge_eV": 0.051, "structure_before_relaxing": {"cell_A": [[7.99, 0.0, 0.0], [0.0, 11.3, 0.0], [0.0, 0.0, 7.738]], "symbols": ["Hg", "S", "Zn", "S", "Zn", "S", "Zn", "S", "Zn", "S", "Zn", "Te", "Zn", "S", "Zn", "S", "Zn", "S", "Zn", "S", "Zn", "Te", "Zn", "S", "Zn", "S", "Zn", "S", "Zn", "Te", "Zn", "S"], "positions_A": [[0.0, 0.0, 0.967], [0.0, 1.412, 2.902], [1.998, 2.825, 2.902], [1.998, 4.238, 0.967], [0.0, 0.0, 4.836], [0.0, 1.412, 6.771], [1.998, 2.825, 6.771], [1.998, 4.238, 4.836], [0.0, 5.65, 0.967], [0.0, 7.062, 2.902], [1.998, 8.475, 2.902], [1.998, 9.888, 0.967], [0.0, 5.65, 4.836], [0.0, 7.062, 6.771], [1.998, 8.475, 6.771], [1.998, 9.888, 4.836], [3.995, 0.0, 0.967], [3.995, 1.412, 2.902], [5.993, 2.825, 2.902], [5.993, 4.238, 0.967], [3.995, 0.0, 4.836], [3.995, 1.412, 6.771], [5.993, 2.825, 6.771], [5.993, 4.238, 4.836], [3.995, 5.65, 0.967], [3.995, 7.062, 2.902], [5.993, 8.475, 2.902], [5.993, 9.888, 0.967], [3.995, 5.65, 4.836], [3.995, 7.062, 6.771], [5.993, 8.475, 6.771], [5.993, 9.888, 4.836]]}, "structure_after_relaxing": {"cell_A": [[7.99, 0.0, 0.0], [0.0, 11.3, 0.0], [0.0, 0.0, 7.732]], "symbols": ["Hg", "S", "Zn", "S", "Zn", "S", "Zn", "S", "Zn", "S", "Zn", "Te", "Zn", "S", "Zn", "S", "Zn", "S", "Zn", "S", "Zn", "Te", "Zn", "S", "Zn", "S", "Zn", "S", "Zn", "Te", "Zn", "S"], "positions_A": [[-0.08, 0.155, 0.952], [-0.01, 1.583, 3.047], [1.998, 2.818, 2.921], [1.938, 4.254, 1.021], [-0.016, 0.025, 4.795], [-0.021, 1.603, 6.602], [1.876, 2.985, 6.748], [1.963, 4.286, 4.78], [-0.015, 5.655, 1.0], [-0.034, 7.025, 2.927], [1.977, 8.252, 3.056], [2.073, 9.795, 1.0], [-0.025, 5.633, 4.808], [-0.039, 7.021, 6.744], [1.839, 8.415, 6.569], [1.936, 9.9, 4.767], [4.18, -0.004, 1.137], [4.027, 1.47, 2.947], [6.009, 2.836, 2.929], [6.028, 4.258, 1.019], [3.998, -0.137, 4.714], [4.013, 1.473, 6.757], [6.107, 3.012, 6.736], [6.03, 4.282, 4.775], [3.976, 5.505, 1.107], [4.012, 7.0, 2.933], [6.001, 8.39, 2.932], [5.952, 9.779, 1.025], [4.015, 5.472, 4.696], [4.013, 7.014, 6.737], [6.118, 8.55, 6.744], [6.043, 9.897, 4.787]]}}, "second_layer": {"material": "GaAs0.5625P0.4375", "cell": "one special quasirandom structure of 32 atoms", "unstrained_a_by_Vegards_law_A": 5.557, "mean_strain_in_plane_percent": 1.67, "strain_along_growth_axis_percent": -0.85, "mean_tensile_stress_in_plane_GPa": 3.0, "mean_bond_lengths_A": {"Ga–As": 2.457, "Ga–P": 2.389}, "band_gap_eV": {"HSE06": 1.635, "HSE06 with spin–orbit coupling": 1.595}, "HSE06_valleys_above_conduction_edge_eV": {"Γ": [0.0], "L": [0.09, 0.09, 0.33, 0.33], "X": [0.38, 0.38, 0.34], "Δ": [0.34, 0.34, 0.36]}, "splitting_of_top_two_valence_bands_from_its_parents_under_this_strain_eV": 0.142, "small_cells_own_highest_level_above_the_valence_edge_eV": 0.008, "structure_before_relaxing": {"cell_A": [[7.99, 0.0, 0.0], [0.0, 11.3, 0.0], [0.0, 0.0, 7.781]], "symbols": ["Ga", "As", "Ga", "As", "Ga", "P", "Ga", "As", "Ga", "As", "Ga", "As", "Ga", "P", "Ga", "P", "Ga", "As", "Ga", "As", "Ga", "As", "Ga", "P", "Ga", "As", "Ga", "P", "Ga", "P", "Ga", "P"], "positions_A": [[0.0, 0.0, 0.973], [0.0, 1.412, 2.918], [1.998, 2.825, 2.918], [1.998, 4.238, 0.973], [0.0, 0.0, 4.863], [0.0, 1.412, 6.808], [1.998, 2.825, 6.808], [1.998, 4.238, 4.863], [0.0, 5.65, 0.973], [0.0, 7.062, 2.918], [1.998, 8.475, 2.918], [1.998, 9.888, 0.973], [0.0, 5.65, 4.863], [0.0, 7.062, 6.808], [1.998, 8.475, 6.808], [1.998, 9.888, 4.863], [3.995, 0.0, 0.973], [3.995, 1.412, 2.918], [5.993, 2.825, 2.918], [5.993, 4.238, 0.973], [3.995, 0.0, 4.863], [3.995, 1.412, 6.808], [5.993, 2.825, 6.808], [5.993, 4.238, 4.863], [3.995, 5.65, 0.973], [3.995, 7.062, 2.918], [5.993, 8.475, 2.918], [5.993, 9.888, 0.973], [3.995, 5.65, 4.863], [3.995, 7.062, 6.808], [5.993, 8.475, 6.808], [5.993, 9.888, 4.863]]}, "structure_after_relaxing": {"cell_A": [[7.99, 0.0, 0.0], [0.0, 11.3, 0.0], [0.0, 0.0, 7.792]], "symbols": ["Ga", "As", "Ga", "As", "Ga", "P", "Ga", "As", "Ga", "As", "Ga", "As", "Ga", "P", "Ga", "P", "Ga", "As", "Ga", "As", "Ga", "As", "Ga", "P", "Ga", "As", "Ga", "P", "Ga", "P", "Ga", "P"], "positions_A": [[-0.053, -0.011, 0.924], [-0.015, 1.397, 2.935], [1.996, 2.815, 2.923], [1.989, 4.258, 0.95], [-0.002, -0.057, 4.918], [-0.017, 1.392, 6.802], [1.949, 2.756, 6.814], [1.99, 4.259, 4.892], [-0.002, 5.702, 0.926], [-0.015, 7.096, 2.936], [1.992, 8.502, 2.974], [1.992, 9.886, 0.954], [-0.052, 5.655, 4.916], [-0.014, 7.096, 6.802], [1.998, 8.423, 6.769], [1.991, 9.883, 4.894], [4.049, -0.045, 0.965], [4.011, 1.399, 2.938], [5.996, 2.863, 2.975], [6.001, 4.258, 0.953], [3.996, -0.092, 4.88], [4.009, 1.401, 6.803], [6.038, 2.804, 6.769], [6.002, 4.257, 4.895], [3.997, 5.69, 0.919], [4.011, 7.093, 2.936], [6.0, 8.55, 2.923], [6.0, 9.883, 0.951], [4.048, 5.643, 4.923], [4.009, 7.094, 6.802], [5.992, 8.467, 6.814], [5.999, 9.884, 4.891]]}}, "superlattice_before_relaxing": {"cell_A": [[7.99, 0.0, 0.0], [0.0, 11.3, 0.0], [0.0, 0.0, 31.048]], "symbols": ["Hg", "S", "Zn", "S", "Zn", "S", "Zn", "S", "Zn", "S", "Zn", "Te", "Zn", "S", "Zn", "S", "Zn", "S", "Zn", "S", "Zn", "Te", "Zn", "S", "Zn", "S", "Zn", "S", "Zn", "Te", "Zn", "S", "Hg", "S", "Zn", "S", "Zn", "S", "Zn", "S", "Zn", "S", "Zn", "Te", "Zn", "S", "Zn", "S", "Zn", "S", "Zn", "S", "Zn", "Te", "Zn", "S", "Zn", "S", "Zn", "S", "Zn", "Te", "Zn", "S", "Ga", "As", "Ga", "As", "Ga", "P", "Ga", "As", "Ga", "As", "Ga", "As", "Ga", "P", "Ga", "P", "Ga", "As", "Ga", "As", "Ga", "As", "Ga", "P", "Ga", "As", "Ga", "P", "Ga", "P", "Ga", "P", "Ga", "As", "Ga", "As", "Ga", "P", "Ga", "As", "Ga", "As", "Ga", "As", "Ga", "P", "Ga", "P", "Ga", "As", "Ga", "As", "Ga", "As", "Ga", "P", "Ga", "As", "Ga", "P", "Ga", "P", "Ga", "P"], "positions_A": [[7.91, 0.155, 0.952], [7.981, 1.583, 3.047], [1.998, 2.818, 2.921], [1.938, 4.254, 1.021], [7.975, 0.025, 4.795], [7.97, 1.603, 6.602], [1.876, 2.985, 6.748], [1.963, 4.286, 4.78], [7.975, 5.655, 1.0], [7.956, 7.025, 2.927], [1.977, 8.252, 3.056], [2.073, 9.795, 1.0], [7.965, 5.633, 4.808], [7.951, 7.021, 6.744], [1.839, 8.415, 6.569], [1.936, 9.9, 4.767], [4.18, 11.296, 1.137], [4.027, 1.47, 2.947], [6.009, 2.836, 2.929], [6.028, 4.258, 1.019], [3.998, 11.163, 4.714], [4.013, 1.473, 6.757], [6.107, 3.012, 6.736], [6.03, 4.282, 4.775], [3.976, 5.505, 1.107], [4.012, 7.0, 2.933], [6.001, 8.39, 2.932], [5.952, 9.779, 1.025], [4.015, 5.472, 4.696], [4.013, 7.014, 6.737], [6.118, 8.55, 6.744], [6.043, 9.897, 4.787], [7.91, 0.155, 8.684], [7.981, 1.583, 10.779], [1.998, 2.818, 10.653], [1.938, 4.254, 8.753], [7.975, 0.025, 12.527], [7.97, 1.603, 14.334], [1.876, 2.985, 14.48], [1.963, 4.286, 12.512], [7.975, 5.655, 8.732], [7.956, 7.025, 10.66], [1.977, 8.252, 10.788], [2.073, 9.795, 8.732], [7.965, 5.633, 12.54], [7.951, 7.021, 14.476], [1.839, 8.415, 14.301], [1.936, 9.9, 12.499], [4.18, 11.296, 8.869], [4.027, 1.47, 10.679], [6.009, 2.836, 10.661], [6.028, 4.258, 8.751], [3.998, 11.163, 12.447], [4.013, 1.473, 14.489], [6.107, 3.012, 14.469], [6.03, 4.282, 12.507], [3.976, 5.505, 8.839], [4.012, 7.0, 10.665], [6.001, 8.39, 10.664], [5.952, 9.779, 8.757], [4.015, 5.472, 12.429], [4.013, 7.014, 14.469], [6.118, 8.55, 14.476], [6.043, 9.897, 12.519], [7.937, 11.289, 16.388], [7.975, 1.397, 18.4], [1.996, 2.815, 18.387], [1.989, 4.258, 16.414], [7.988, 11.243, 20.382], [7.974, 1.392, 22.266], [1.949, 2.756, 22.279], [1.99, 4.259, 20.356], [7.988, 5.702, 16.391], [7.975, 7.096, 18.4], [1.992, 8.502, 18.438], [1.992, 9.886, 16.418], [7.939, 5.655, 20.38], [7.976, 7.096, 22.266], [1.998, 8.423, 22.233], [1.991, 9.883, 20.358], [4.049, 11.255, 16.43], [4.011, 1.399, 18.402], [5.996, 2.863, 18.439], [6.001, 4.258, 16.417], [3.996, 11.208, 20.345], [4.009, 1.401, 22.267], [6.038, 2.804, 22.233], [6.002, 4.257, 20.359], [3.997, 5.69, 16.384], [4.011, 7.093, 18.4], [6.0, 8.55, 18.388], [6.0, 9.883, 16.415], [4.048, 5.643, 20.387], [4.009, 7.094, 22.266], [5.992, 8.467, 22.278], [5.999, 9.884, 20.355], [7.937, 11.289, 24.18], [7.975, 1.397, 26.191], [1.996, 2.815, 26.179], [1.989, 4.258, 24.206], [7.988, 11.243, 28.174], [7.974, 1.392, 30.058], [1.949, 2.756, 30.07], [1.99, 4.259, 28.148], [7.988, 5.702, 24.182], [7.975, 7.096, 26.192], [1.992, 8.502, 26.23], [1.992, 9.886, 24.21], [7.939, 5.655, 28.172], [7.976, 7.096, 30.058], [1.998, 8.423, 30.025], [1.991, 9.883, 28.15], [4.049, 11.255, 24.221], [4.011, 1.399, 26.194], [5.996, 2.863, 26.23], [6.001, 4.258, 24.209], [3.996, 11.208, 28.136], [4.009, 1.401, 30.059], [6.038, 2.804, 30.024], [6.002, 4.257, 28.151], [3.997, 5.69, 24.175], [4.011, 7.093, 26.192], [6.0, 8.55, 26.179], [6.0, 9.883, 24.207], [4.048, 5.643, 28.179], [4.009, 7.094, 30.057], [5.992, 8.467, 30.07], [5.999, 9.884, 28.147]]}, "superlattice_after_relaxing": {"cell_A": [[7.99, 0.0, 0.0], [0.0, 11.3, 0.0], [0.0, 0.0, 31.048]], "symbols": ["Hg", "S", "Zn", "S", "Zn", "S", "Zn", "S", "Zn", "S", "Zn", "Te", "Zn", "S", "Zn", "S", "Zn", "S", "Zn", "S", "Zn", "Te", "Zn", "S", "Zn", "S", "Zn", "S", "Zn", "Te", "Zn", "S", "Hg", "S", "Zn", "S", "Zn", "S", "Zn", "S", "Zn", "S", "Zn", "Te", "Zn", "S", "Zn", "S", "Zn", "S", "Zn", "S", "Zn", "Te", "Zn", "S", "Zn", "S", "Zn", "S", "Zn", "Te", "Zn", "S", "Ga", "As", "Ga", "As", "Ga", "P", "Ga", "As", "Ga", "As", "Ga", "As", "Ga", "P", "Ga", "P", "Ga", "As", "Ga", "As", "Ga", "As", "Ga", "P", "Ga", "As", "Ga", "P", "Ga", "P", "Ga", "P", "Ga", "As", "Ga", "As", "Ga", "P", "Ga", "As", "Ga", "As", "Ga", "As", "Ga", "P", "Ga", "P", "Ga", "As", "Ga", "As", "Ga", "As", "Ga", "P", "Ga", "As", "Ga", "P", "Ga", "P", "Ga", "P"], "positions_A": [[7.877, 0.114, 0.816], [7.993, 1.476, 3.019], [2.016, 2.719, 2.912], [1.993, 4.197, 1.02], [7.982, -0.051, 4.784], [7.964, 1.509, 6.605], [1.87, 2.89, 6.72], [1.965, 4.193, 4.757], [7.988, 5.621, 0.941], [7.962, 6.933, 2.932], [1.984, 8.158, 3.07], [2.091, 9.756, 1.042], [7.97, 5.544, 4.802], [7.954, 6.936, 6.731], [1.847, 8.328, 6.569], [1.943, 9.815, 4.765], [4.186, 11.327, 1.012], [4.044, 1.383, 2.923], [6.02, 2.748, 2.904], [5.999, 4.209, 0.981], [4.012, 11.073, 4.682], [4.01, 1.384, 6.723], [6.099, 2.924, 6.708], [6.036, 4.193, 4.745], [3.985, 5.619, 0.894], [4.014, 6.911, 2.886], [5.995, 8.292, 2.925], [5.912, 9.691, 1.016], [4.017, 5.378, 4.641], [4.018, 6.917, 6.699], [6.119, 8.463, 6.712], [6.053, 9.811, 4.761], [7.929, 0.073, 8.703], [7.975, 1.511, 10.802], [1.992, 2.744, 10.608], [1.937, 4.169, 8.713], [7.972, -0.087, 12.511], [7.972, 1.347, 14.45], [1.826, 2.872, 14.423], [1.953, 4.196, 12.471], [7.975, 5.572, 8.711], [7.949, 6.931, 10.642], [1.972, 8.151, 10.791], [2.083, 9.701, 8.735], [7.968, 5.557, 12.532], [7.966, 7.046, 14.431], [1.819, 8.557, 14.475], [1.93, 9.809, 12.483], [4.189, 11.21, 8.829], [4.024, 1.395, 10.633], [5.999, 2.771, 10.641], [6.03, 4.173, 8.723], [3.986, 11.046, 12.361], [3.986, 1.38, 14.378], [6.136, 2.868, 14.458], [6.034, 4.188, 12.51], [3.977, 5.421, 8.815], [4.01, 6.893, 10.655], [5.992, 8.294, 10.618], [5.959, 9.692, 8.719], [4.009, 5.394, 12.452], [3.994, 7.094, 14.413], [6.136, 8.61, 14.503], [6.033, 9.812, 12.442], [7.944, 11.37, 16.481], [7.973, 1.503, 18.445], [1.986, 2.904, 18.393], [1.95, 4.289, 16.386], [7.988, 11.317, 20.402], [7.973, 1.485, 22.273], [1.951, 2.848, 22.304], [1.997, 4.344, 20.373], [7.985, 5.749, 16.455], [7.975, 7.186, 18.42], [1.983, 8.591, 18.456], [1.952, 9.952, 16.44], [7.939, 5.73, 20.397], [7.976, 7.175, 22.284], [1.998, 8.503, 22.254], [1.994, 9.962, 20.383], [4.043, 11.227, 16.546], [4.01, 1.487, 18.426], [6.001, 2.955, 18.462], [6.03, 4.289, 16.42], [3.996, 11.297, 20.374], [4.009, 1.489, 22.298], [6.037, 2.895, 22.258], [5.995, 4.345, 20.387], [3.991, 5.616, 16.562], [4.009, 7.18, 18.442], [6.008, 8.636, 18.401], [6.039, 9.959, 16.429], [4.049, 5.739, 20.424], [4.01, 7.179, 22.299], [5.993, 8.551, 22.306], [5.995, 9.964, 20.38], [7.938, 11.378, 24.176], [7.977, 1.467, 26.187], [1.997, 2.884, 26.222], [1.99, 4.34, 24.248], [7.987, 11.336, 28.18], [7.964, 1.622, 29.954], [1.996, 2.863, 30.104], [2.002, 4.358, 28.178], [7.988, 5.788, 24.209], [7.979, 7.191, 26.214], [1.988, 8.612, 26.233], [1.989, 9.979, 24.215], [7.934, 5.735, 28.182], [7.967, 7.072, 30.118], [2.002, 8.331, 29.911], [1.991, 9.96, 28.18], [4.05, 11.336, 24.247], [4.009, 1.461, 26.233], [5.994, 2.923, 26.256], [6.0, 4.34, 24.244], [3.998, 11.306, 28.21], [4.032, 1.484, 30.151], [5.996, 2.937, 30.015], [5.991, 4.362, 28.142], [3.998, 5.776, 24.202], [4.008, 7.205, 26.193], [6.004, 8.648, 26.218], [6.005, 9.971, 24.235], [4.053, 5.733, 28.143], [4.013, 7.052, 30.071], [5.978, 8.424, 30.055], [5.999, 9.964, 28.219]]}, "run_times": ["r²SCAN+rVV10 relaxation of a strained layer in VASP, 2 runs (32 atoms): 1,107 to 2,001 s each on 16 vCPUs (AMD EPYC).", "r²SCAN and HSE06 levels of a strained layer in VASP, 2 runs (32 atoms): 1,649 to 2,341 s each on 16 vCPUs (AMD EPYC).", "r²SCAN levels of a strained layer, without and with spin–orbit coupling, in VASP, 2 runs (32 atoms): 579 to 704 s each on 16 vCPUs (AMD EPYC).", "r²SCAN relaxation of the superlattice in VASP, 2 runs (128 atoms): 4,029 to 4,753 s each on 60 vCPUs (AMD EPYC)."]}